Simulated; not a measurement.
{"formula": "IrSe2", "space_group": "Pnma", "property": "relaxed structure and ground state", "method": {"name": "PBE", "program": "VASP 6.6.1", "in_general": "The crystal is relaxed with density functional theory in VASP, a plane-wave PAW code, using PBE, a GGA functional, with spin. DFT starts from a learned potential's guess (PET-MAD or PET-OMat) where that lies near the starting structure, and from the starting structure too where the guess goes far. A few collinear magnetic orders are tried wherever a moment survives, and the relaxation keeps the starting symmetry unless such an order lowers it. All this is at 0 K, for perfectly ordered crystals, without zero-point energy, spin–orbit coupling, a Hubbard U or long-range dispersion forces. VASP gives the energies, forces and stresses, and our own optimiser moves the atoms and the cell, with the stress corrected for the finite cutoff."}, "structure": {"cell": {"a": 21.245, "b": 3.8, "c": 6.015}, "sites": [["Ir", "4c", 0.0766, 0.25, 0.0693], ["Ir", "4c", 0.305, 0.25, 0.0585], ["Se", "4c", 0.1221, 0.25, 0.4515], ["Se", "4c", 0.2612, 0.25, 0.683], ["Se", "4c", 0.3616, 0.25, 0.4272], ["Se", "4c", 0.4907, 0.25, 0.7225]], "relaxed_in": "PBE", "starting_structure": "a measured one from the Crystallography Open Database", "before_relaxation": {"space_group": "Pnma", "cell": {"a": 20.94, "b": 3.74, "c": 5.93}, "sites": [["Ir", "4c", 0.076, 0.25, 0.073], ["Ir", "4c", 0.304, 0.25, 0.058], ["Se", "4c", 0.121, 0.25, 0.455], ["Se", "4c", 0.263, 0.25, 0.676], ["Se", "4c", 0.363, 0.25, 0.426], ["Se", "4c", 0.493, 0.25, 0.73]]}}, "values": {"volume_Å3_per_atom": 20.24, "density_g_per_cm3": 9.58, "formation_energy_eV_per_atom": -0.335, "band_gap_eV": 0.0, "magnetic_order": "none"}, "measured": ["Measured at an unlisted temperature: a = 20.940 Å, b = 3.740 Å and c = 5.930 Å (Wyckoff, Crystal Structures, volume 1, 1963; COD 9009096). The relaxed volume is 4.6% larger. In the measured cell, the relaxed fractional coordinates put every atom within 0.07 Å of its measured place."], "notes_on_the_results": {"notes": ["Relaxed IrSe₂: space group Pnma, 24 atoms in the primitive cell, 20.24 Å³ per atom, 9.58 g/cm³", "Neighbours: Ir1 has 6 Se at 2.46 to 2.55 Å [IrSe₆ octahedron, angles 81 to 101°]. Ir2 has 6 Se at 2.44 to 2.54 Å [IrSe₆ octahedron, angles 81 to 100°]. Se1 has 3 Ir (1 at 2.49 and 2 at 2.54 Å). Se2 has 3 Ir (1 at 2.44 and 2 at 2.48 Å) and 1 Se at 2.63 Å. Se3 has 3 Ir (2 at 2.46 and 1 at 2.52 Å) and 1 Se at 2.63 Å. Se4 has 3 Ir (1 at 2.53 and 2 at 2.55 Å). The shortest Ir–Ir distance is 3.80 Å.", "Formation energy: −0.335 eV per atom, from fcc Ir (space group Fm-3m) and trigonal Se (space group P3_121).", "Magnetism: no moments. No lower state came from starting with parallel spins.", "Band gap (PBE): none, or under 0.05 eV, as the valence and conduction bands touch or nearly do. They are at most 0.04 eV apart, and the search goes no further. The density of states at the Fermi level, averaged over about 0.1 eV, is 0.07 per eV per atom."]}, "run_times": {"this_calculation": ["VASP, PBE single point, 5 runs (24 atoms): from 65 s (48 k-points, light settings) to 4.2 min (48 k-points, spin-polarised, light settings) on 32 vCPUs, summing to 12 min.", "The learned potential PET-OMat, finite-difference Hessian to precondition DFT's relaxation (24 atoms): 9 s on 4 vCPUs (Intel Xeon).", "VASP, PBE relaxation (24 atoms, 24 k-points, 3 steps): 2.8 min on 32 vCPUs (AMD EPYC).", "VASP, PBE single point with band energies (24 atoms, 96 k-points, bands at 261 k-points): 16 min on 32 vCPUs (AMD EPYC).", "Together these used 17 vCPU-hours."]}}